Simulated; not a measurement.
{"formula": "WFeAl", "space_group": "I4mm", "property": "magnetic ordering temperature, exchange couplings and magnons", "method": {"name": "r²SCAN linear response, with a classical Monte Carlo", "program": "The DFT code and UppASD 6.0.2"}, "notes": ["The spins are turned slightly, with all the electrons free to relax, and the energy is mapped on E = −Σ J e·e over pairs of unit vectors, so a positive J favours parallel spins.", "The Curie–Weiss temperature is much rougher than an ordering temperature, and can have the wrong sign where couplings compete.", "A coupling's neighbours are the number of such pairs that an atom of its first site has, on average.", "The values leave out spin–orbit coupling.", "The remaining notes are on the crystal's structure and ground state.", "r²SCAN puts the magnetic metals Cr, Fe and Co too low in energy beside many of their compounds, so one that has been made can seem unstable, most of all where that element is among its competing phases.", "r²SCAN can give a metal moments that are too large, or that the real one lacks, and can choose the wrong order."], "caution": "Some of these results are doubtful; see the notes after them.", "values": {"neel_temperature_K": 398, "mean_field_temperature_K": 683, "curie_weiss_temperature_K": -520, "model_keeps_the_order": true, "magnon_bandwidth_meV": 324, "fastest_magnon_speed_km_per_s": 95, "slowest_magnon_speed_km_per_s": 36, "mean_spins_with_what_they_induce_μB": {"Fe": 1.29}, "chief_couplings": [{"pair": "Fe–Fe", "distance_Å": 2.87, "neighbours": 4, "spins": "opposed", "J_meV": -38.0}, {"pair": "Fe–Fe", "distance_Å": 4.06, "neighbours": 2, "spins": "parallel", "J_meV": -3.7}, {"pair": "Fe–Fe", "distance_Å": 4.06, "neighbours": 2, "spins": "parallel", "J_meV": -2.2}, {"pair": "Fe–Fe", "distance_Å": 5.29, "neighbours": 8, "spins": "half opposed", "J_meV": -0.6}, {"pair": "Fe–Fe", "distance_Å": 5.75, "neighbours": 4, "spins": "parallel", "J_meV": 4.9}, {"pair": "Fe–Fe", "distance_Å": 6.42, "neighbours": 8, "spins": "opposed", "J_meV": -2.5}, {"pair": "Fe–Fe", "distance_Å": 6.67, "neighbours": 16, "spins": "half opposed", "J_meV": 1.9}]}, "structure": {"cell": {"a": 2.873, "c": 9.778}, "sites": [["W", "2a", 0, 0, 0], ["Fe", "2a", 0, 0, 0.3412], ["Al", "2a", 0, 0, 0.6908]], "relaxed_in": "r²SCAN", "starting_structure": "a calculated one from the Alexandria database"}, "ground_state": {"method": "r²SCAN", "program": "dft", "energy_above_hull_meV_per_atom": 117, "magnetic_order": "antiferromagnetic"}, "notes_on_the_results": {"notes": ["In this calculation it is a metal.", "All of one atom's couplings add up to: Fe +178 meV. In such a sum each counts as positive where it favours this order. The model fades them out between 12 and 24 Å, and each sum is of the faded ones, though the chief couplings are given whole. In the model, parallel spins lie 155 meV per spin above this order, with the structure held.", "In the model this order is stable against every small turn, so no spiral, canting or other order lies lower.", "In one direction its order has next to no stiffness, since its layers or chains are hardly coupled or since couplings cancel, and a lone layer or chain of such spins never quite orders. So the Monte Carlo's figure is only an estimate: the temperature at which the order spreads across the finite sample that was simulated, or across one of its layers. Whether and where the real crystal orders would depend on its anisotropy and on quantum fluctuations, which are left out.", "The magnons are from linear spin-wave theory without anisotropy. The higher magnons would be broadened by the electrons' spin flips.", "The response is on a k-mesh of 1,296 points, with a smearing of 0.1 eV.", "A metal's distant couplings converge slowly. In our test on 142 metals of up to 16 atoms, by the force theorem, a k-mesh 1.5 times as fine, with the couplings faded out by 36 Å, changed the mean-field temperature by a median 1%. It changed those stiffnesses and magnon speeds that we would give as values by a median 3%, and one in ten by over 14%, and it reversed the order's stability against small turns in 9 of the metals."]}, "run_times": {"this_property": ["r²SCAN single point (6 atoms, 200 k-points, spin-polarised, light settings): 12 s on 4 vCPUs (Intel Xeon).", "r²SCAN single point with exchange couplings (6 atoms, 1,296 k-points, spin-polarised): 11 min on 8 vCPUs (Intel Xeon).", "UppASD, classical Heisenberg Monte Carlo temperature scan with the model's ground state and spin waves (2 spins and 1,424 couplings per cell, supercells of some thousands of spins): 5.2 min on 4 vCPUs (Intel Xeon).", "Together these used 1.8 vCPU-hours."]}}